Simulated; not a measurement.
{"formula": "Ti6CN", "space_group": "P-31c", "property": "Bader charges", "method": {"name": "r²SCAN, with Bader's analysis of the density", "program": "our DFT code", "known_error": "In our tests on over 100 crystals, our DFT code's and VASP's mean charges of an element differed by 0.01 e in the median, and by about 0.3 e at most, in perchlorates, where our DFT code's match a calculation with all the electrons."}, "notes": ["A Bader charge is not an oxidation state: in a salt it's usually smaller, and in an alloy it also counts how the atoms share the space.", "Our own script averages the atoms' charges, and gives any maximum of the density on a bond between two like atoms of a non-metal or metalloid to those atoms.", "Electrons between the atoms, as in an electride, count as an atom's unless the density has a maximum there."], "values": {"mean_charges_e": {"Ti": 0.76, "C": -2.47, "N": -2.08}, "mean_basin_volumes_Å3": {"Ti": 14.3, "C": 14.8, "N": 12.1}}, "structure": {"cell": {"a": 5.178, "c": 9.72}, "sites": [["Ti", "12i", 0.0103, 0.3317, 0.1235], ["C", "2c", "1/3", "2/3", 0.25], ["N", "2b", 0, 0, 0]], "relaxed_in": "r²SCAN", "starting_structure": "a calculated one from the Alexandria database"}, "ground_state": {"method": "r²SCAN", "program": "our DFT code", "energy_above_hull_meV_per_atom": 58, "magnetic_order": "none"}, "run_times": {"this_property": ["Our DFT code, r²SCAN single point with Bader charges (16 atoms, 500 k-points): 16 s on 16 vCPUs (AMD EPYC)."]}}